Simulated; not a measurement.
{"formula": "Co3C", "space_group": "Pnma", "property": "electric field gradients and quadrupole couplings", "method": {"name": "r²SCAN", "program": "dft", "known_error": "In our tests on 74 crystals, none a known magnet or with a U, 83 quadrupole couplings lay typically 10% from the measured ones, but small ones can be far off, and in four salts with nearly degenerate d orbitals Fe's Mössbauer splittings were mostly 1.6 to 3 times too large."}, "notes": ["The gradients are for atoms at rest. Vzz is the tensor's principal value of largest size. A coupling is the size of eQVzz/h, for the isotope's tabulated quadrupole moment Q (Stone, IAEA, INDC(NDS)-0833, 2021). A site's number counts its element's sites in the structure's order.", "The gradients are those of the magnetic state, whose order, uneven filling of the orbitals or slight distortion can give a site a gradient or an asymmetry that the structure's symmetry forbids. Where it makes a site's atoms differ, the largest is given. An NQR line leaves out the hyperfine field of that order, which would split it.", "The remaining notes are on the crystal's structure and ground state.", "r²SCAN puts the magnetic metals Cr, Fe and Co too low in energy beside many of their compounds, so one that has been made can seem unstable, most of all where that element is among its competing phases.", "r²SCAN can give a metal moments that are too large, or that the real one lacks, and can choose the wrong order."], "caution": "Some of these results are doubtful; see the notes after them.", "structure": {"cell": {"a": 4.898, "b": 6.645, "c": 4.432}, "sites": [["Co", "4c", 0.0361, 0.25, 0.1594], ["Co", "8d", 0.1822, 0.0695, 0.6657], ["C", "4c", 0.3795, 0.25, 0.9444]], "relaxed_in": "r²SCAN", "starting_structure": "a calculated one from the Materials Project"}, "values": {"sites": {"Co1": {"Vzz_1e21_V_per_m2": -3.66, "asymmetry": 0.04, "Vzz_axis": "towards a neighbouring C", "isotope": "59Co", "quadrupole_coupling_size_MHz": 37.2, "highest_NQR_line_MHz": 7.97}, "Co2": {"Vzz_1e21_V_per_m2": 1.81, "asymmetry": 0.36, "Vzz_axis": "at 67° to its shortest bond (to C)", "isotope": "59Co", "quadrupole_coupling_size_MHz": 18.3, "highest_NQR_line_MHz": 3.88}, "C": {"Vzz_1e21_V_per_m2": 0.91, "asymmetry": 0.78}}}, "ground_state": {"method": "r²SCAN", "program": "dft", "energy_above_hull_meV_per_atom": 234, "magnetic_order": "ferromagnetic"}, "notes_on_the_results": {"notes": ["By Löwdin's projections, Co1's d orbitals hold 7.79 electrons, and dxy + dx²−y² − (dxz + dyz)/2 − dz² is +0.10, with z along the axis of Vzz; Co2's d orbitals hold 7.78 electrons, and dxy + dx²−y² − (dxz + dyz)/2 − dz² is −0.01, with z along the axis of Vzz. These counts move charge from anions to cations, so they compare only between sites with like neighbours, and to about 0.03 electron. A positive imbalance makes Vzz more positive, but uneven p orbitals, which aren't counted, often outweigh it.", "At C, a coarser mesh of k-points may change the gradient by up to a quarter, or by 0.04 × 10²¹ V/m² where it is small.", "The remaining notes are on the crystal's structure and ground state.", "Learned potentials relaxed some other structures of this formula and put them higher, and DFT didn't calculate them, so one may still be lower."]}, "run_times": {"this_property": ["r²SCAN single point with electric field gradients, 2 runs (16 atoms, spin-polarised): 45 s (640 k-points) and 73 s (1,260 k-points) on 16 vCPUs (AMD EPYC).", "r²SCAN single point (16 atoms, 640 k-points, spin-polarised): 67 s on 16 vCPUs (AMD EPYC).", "Together these used 49 vCPU-minutes."]}}